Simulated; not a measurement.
{"formula": "NaB15", "space_group": "Imma", "property": "an insulator's gap by self-consistent GW, the same whatever the starting functional", "method": {"name": "QSGW, starting from the crystal as relaxed in HSE06", "program": "VASP 6.6.1; our DFT code", "as_run": ["QSGW, by VASP on top of our DFT code's G₀W₀, on the structure that HSE06 relaxed in our DFT code, without spin–orbit coupling or phonons. Starting from HSE06, the levels and orbitals are iterated in both G and the screening."], "by_quantity": ["band gap, least direct gap: QSGW"], "in_general": "Quasiparticle self-consistent GW iterates the levels and orbitals until they reproduce themselves, so it doesn't depend on the starting functional. Its screening lacks the attraction between electrons and holes and is too weak, so its gaps were 0.55 eV wider than measured ones on average over 154 crystals (Großmann and colleagues, 2025). Spin–orbit coupling and phonons, which both narrow gaps, are left out. Our DFT code calculates the first step and VASP the further cycles. Our own scripts extrapolate the first step in plane waves and k-points, add the cycles' change, corrected for their coarse mesh, and interpolate onto denser bands."}, "values": {"band_gap_by_QSGW_in_eV": 1.0, "least_direct_gap_by_QSGW_in_eV": 1.0}, "structure": {"cell": {"a": 5.828, "b": 10.246, "c": 8.39}, "sites": [["Na", "4e", 0, 0.25, 0.1615], ["B", "4e", 0, 0.25, 0.7546], ["B", "8h", 0, 0.1017, 0.6518], ["B", "8h", 0, 0.145, 0.8954], ["B", "8h", 0, 0.1648, 0.453], ["B", "16j", 0.1602, 0.0473, 0.3344], ["B", "16j", 0.247, 0.0813, 0.5361]], "relaxed_in": "HSE06", "starting_structure": "a calculated one from the Materials Project"}, "notes_on_the_results": {"notes": ["QSGW, by VASP on top of our DFT code's G₀W₀, on the structure that HSE06 relaxed in our DFT code, without spin–orbit coupling or phonons. Starting from HSE06, the levels and orbitals are iterated in both G and the screening.", "Band gap by QSGW: 1.00 eV, direct, at the zone-boundary point k = (0, 1, 0). Here k is in the reciprocal axes of the conventional cell.", "Between the two edge states HSE06 gives a gap of 0.49 eV, one step of GW from it gives 0.87 and QSGW gives 1.00."], "on_the_method": {"caveats": ["The numerical error is about ±0.09 eV, its largest part from the cycles' basis."], "uncertainty_of_the_calculation": {"band gap": "0.09 eV"}}}, "run_times": {"this_calculation": ["Our DFT code, G₀W₀@HSE06 quasiparticle energies with their ground state, 2 runs (32 atoms, 623 bands, 100 eV screening cutoff): 52 s (4 k-points) and 87 s (2×2×2 k-mesh) on 4 vCPUs (Intel Xeon).", "Our DFT code, G₀W₀@HSE06 quasiparticle energies with their ground state, 4 runs (32 atoms): from 36 s (4 k-points, 1,259 bands, 165 eV screening cutoff) to 87 s (4 k-points, 666 bands, 105 eV screening cutoff) on 16 vCPUs, summing to 4.3 min.", "Our DFT code, r²SCAN single point with band energies (32 atoms, 192 k-points, bands at 3 k-points): 6 s on 16 vCPUs (AMD EPYC)."]}}